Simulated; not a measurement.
{"formula": "C3H7N2O4PS", "space_group": "P2_1/c", "property": "orbital make-up of the electronic states", "method": {"name": "r²SCAN+rVV10, with Löwdin's projections of the states", "program": "our DFT code", "known_error": "In our tests on 61 crystals, our DFT code and VASP agreed within 0.05 eV on a centre and 1 point on a share nine times in ten, but another choice of orbitals often changes a share by 10 to 60% of itself, and typically moves a centre by 0.1 eV, or by 0.3 for an early metal's d and 0.7 for a metal's p."}, "notes": ["Our DFT code projects the states on free atoms' orbitals, made orthogonal by Löwdin's method, and our own script averages over energy, so counts and shares are approximate.", "A shell's centre is the mean energy of the middle 80% of its filled states, over all its element's atoms, and its marks are the means around their 10% and 90% points. Its count includes its share of the bonds, so a formally empty shell has one too.", "Energies are from the valence-band top, and states are counted down to −12 eV. A shell may have gaps between its marks, so its centre is a mean and needn't be a level. Weight in a distant band can pull a mark far out, and the centre too.", "The shares of the highest filled and the lowest empty state are means over any states that are degenerate with them. Those within 0.3 eV can differ, since a flatter band nearby can outweigh that state.", "The rest of the states lies in shells that aren't named, such as most elements' outer s, or in no orbital, as between the atoms.", "The remaining notes are on the crystal's structure and ground state.", "In a crystal of molecules, the gap in r²SCAN+rVV10 was typically 35 to 45% narrower than by G₀W₀ in our tests."], "caution": "Some of these results are doubtful; see the notes after them.", "structure": {"cell": {"a": 9.572, "b": 9.753, "c": 8.143, "beta": 92.87}, "sites": [["C", "4e", 0.1389, 0.2651, 0.0007], ["C", "4e", 0.1816, 0.1068, 0.4686], ["C", "4e", 0.3308, 0.2138, 0.8561], ["H", "4e", 0.0504, 0.2351, 0.0696], ["H", "4e", 0.138, 0.0107, 0.5062], ["H", "4e", 0.1486, 0.67, 0.6589], ["H", "4e", 0.206, 0.0606, 0.9533], ["H", "4e", 0.3424, 0.6673, 0.0538], ["H", "4e", 0.3986, 0.0335, 0.7689], ["H", "4e", 0.4969, 0.1765, 0.7161], ["P", "4e", 0.2478, 0.7981, 0.8531], ["O", "4e", 0.1259, 0.7107, 0.7683], ["O", "4e", 0.1859, 0.6134, 0.483], ["O", "4e", 0.3562, 0.6927, 0.9333], ["O", "4e", 0.326, 0.6248, 0.2249], ["N", "4e", 0.2225, 0.1652, 0.9367], ["N", "4e", 0.4243, 0.1351, 0.7881], ["S", "4e", 0.3314, 0.1091, 0.3564]], "relaxed_in": "r²SCAN+rVV10", "starting_structure": "a measured one from the Crystallography Open Database"}, "values": {"filled_shells": {"C 2p": {"electrons_per_atom": 2.6, "centre_eV": -5.46, "lower_mark_eV": -10.1, "upper_mark_eV": -1.0}, "H 1s": {"electrons_per_atom": 0.5, "centre_eV": -7.77, "lower_mark_eV": -10.4, "upper_mark_eV": -4.8}, "P 3p": {"electrons_per_atom": 1.1, "centre_eV": -6.13, "lower_mark_eV": -8.8, "upper_mark_eV": -3.3}, "O 2p": {"electrons_per_atom": 5.0, "centre_eV": -3.79, "lower_mark_eV": -8.3, "upper_mark_eV": -1.5}, "N 2p": {"electrons_per_atom": 3.8, "centre_eV": -6.17, "lower_mark_eV": -10.4, "upper_mark_eV": -1.2}, "S 3p": {"electrons_per_atom": 3.8, "centre_eV": -3.75, "lower_mark_eV": -7.8, "upper_mark_eV": -1.2}}, "shares_within_0.3_eV_of_the_valence_band_top_percent": {"C 2p": 45, "N 2p": 37, "S 3p": 16, "O 2p": 1, "the rest": 1}, "shares_within_0.3_eV_of_the_conduction_band_bottom_percent": {"C 2p": 52, "N 2p": 20, "S 3p": 15, "H 1s": 1, "the rest": 12}, "shares_of_the_highest_filled_state_percent": {"C 2p": 44, "N 2p": 34, "S 3p": 20, "O 2p": 1, "the rest": 1}, "shares_of_the_lowest_empty_state_percent": {"C 2p": 48, "N 2p": 24, "S 3p": 12, "P 3p": 1, "H 1s": 1, "the rest": 14}}, "ground_state": {"method": "r²SCAN+rVV10", "program": "our DFT code", "energy_above_hull_meV_per_atom": 124, "magnetic_order": "none"}, "notes_on_the_results": {"notes": ["What a shell has below the lowest energy that is counted, as in the 2s bands of N, O and F, is left out, so its count can be short. That limit may run through a band here, so the marks and centres of C 2p, H 1s and N 2p may depend on it."]}, "run_times": {"this_property": ["Our DFT code, r²SCAN+rVV10 single point with density of states (72 atoms, 3×3×3 k-mesh, 252-point k-mesh for the density of states): 2.5 min on 16 vCPUs (Intel Xeon)."]}}